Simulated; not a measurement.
{"formula": "Ag2CO3", "space_group": "P2_1/m", "property": "point defect", "of": {"defect": "F on O's site", "site": ["O", "4f", 0.2915, 0.6348, 0.4066]}, "method": {"name": "r²SCAN supercell at one k-point, searched from several starting structures in PBEsol, relaxed in VASP, given its energies by single points in our DFT code, corrected for its size, and set against HSE06's band edges", "program": "VASP 6.6.1 for the supercells' structures, with our DFT code for their energies, our DFT code for the band edges and the permittivity, and pydefect 0.10.1 for the correction", "known_error": "Twenty donors' levels were 0.15 eV from measured ones on average, but the seven deeper than 0.1 eV were 0.4 off and the worst 1.4; formation energies were 0.5 eV off for Schottky and Frenkel pairs, nearly all in halides, and a like calculation of neutral oxygen vacancies was 0.8 eV off. All those tests but the oxygen vacancies' had VASP's energies for the supercells, and not our DFT code's. The cells weren't relaxed again in our DFT code, which would usually change the energies only slightly."}, "notes": ["Only the nearest neighbours are listed, so longer bonds may be left out.", "The remaining notes are on the crystal's structure and ground state.", "r²SCAN puts Cu's and Ag's filled d levels too high, so such a compound's gap is typically 0.8 to 1.5 eV too narrow, and can close."], "caution": "Some of these results are doubtful; see the notes after them.", "values": {"host_band_gap_eV": 1.88, "stable_charges": [1, -1], "further_charges_may_be_stable": true, "transition_levels": [{"charges": "+1/-1", "above_valence_band_eV": 1.67, "below_conduction_band_eV": 0.21}], "formation_energy_with_fermi_level_at_valence_band_top_eV": {"+1": 0.64, "-1": 3.99}, "formation_energy_with_fermi_level_in_mid_gap_eV": 1.58, "growth_for_these_energies": {"chemical_potentials_from_elements_at_0_K_eV": {"F": -2.54, "O": -1.0}, "in_equilibrium_with": ["elemental Ag", "solid Ag₂F from the Materials Project", "solid CO₂ from the Materials Project"]}}, "structure": {"cell": {"a": 3.182, "b": 9.643, "c": 4.901, "beta": 93.57}, "sites": [["Ag", "4f", 0.2359, 0.0716, 0.2007], ["C", "2e", 0.7958, 0.25, 0.715], ["O", "2e", 0.9721, 0.25, 0.9607], ["O", "4f", 0.2915, 0.6348, 0.4066]], "relaxed_in": "r²SCAN", "starting_structure": "a measured one from the Crystallography Open Database"}, "ground_state": {"method": "r²SCAN", "program": "our DFT code", "energy_above_hull_meV_per_atom": 0, "magnetic_order": "none"}, "notes_on_the_results": {"notes": ["Charges from +1 to −1 were calculated, in a supercell of 72 atoms whose images lie 9.8 Å apart. There, at one mean-value k-point, away from Γ, VASP relaxed eleven defect structures with PBEsol, and then, with r²SCAN, the best at each charge that the defect held. A relaxation stops, often at its first step in the second functional, once it is predicted to gain under 4 meV more in the first or 8 meV in the second, and that gain is counted. One that runs out of steps may have up to 50 meV left. The size correction (after Kumagai and Oba) uses a static permittivity taken as 8.9 to 16.7 by axis. In our DFT code's perturbation theory with r²SCAN a polar vibration is too near zero in frequency to fix the permittivity, and that vibration is taken as real and very soft. Of two sites it is on the one that is lowest at a charge of +1, by 0.26 eV in PBEsol. Its other charges were started only there, and on another site its levels may differ.", "Aligned by the mean electrostatic potential, HSE06's valence-band top lies 0.78 eV below r²SCAN's, and its conduction-band bottom 0.30 eV above r²SCAN's, whose gap is 0.80 eV with the supercell's settings. Unless it is said below, a deep level stays put while those edges move, so its depth changes by that edge's shift.", "The formation energies and levels are from single points in our DFT code with r²SCAN, at the same k-point, on the structures that VASP relaxed: the perfect cell's and the defect's at charges of +1 and −1. The elements' energies are our DFT code's too, as the chemical potentials are. The structures, the spins, the orbitals that decide which states count and the trapped electron's binding are VASP's. So are r²SCAN's own gap and band edges above.", "The level (+1/−1) is where those two charges cross, but the charge 0 may be stable between them, since the search for a trapped electron found only one that has at most a quarter of its orbital on any one atom, and whose depth this method can't give. Such a carrier can still be a small polaron that one atom shares with its neighbours. By r²SCAN or r²SCAN+rVV10, with the self-interaction taken out, most that we examined had over two thirds of their orbital on seven atoms. The charge of −1 may not be stable at all, since the state at a charge of 0 may lie lower.", "At a charge of +1, it has 1 C at 1.39 Å, where O had 1 C at 1.28 Å. At a charge of −1, it has 1 C at 1.40 Å, where O had 1 C at 1.28 Å, and lies 0.4 Å off the site, and one O atom has moved 0.7 Å off its site.", "By these energies the crystal can't form from O₂ at 1000 K and 1 bar (−1.10 eV for O), so the growth that needs the least of that gas is taken, whether or not it is the best.", "These further numbers aren't settled. At a charge of 0 the search for a trapped electron found one that is bound by 0.31 eV, but only 17% of it lies on its leading atom. The distortion that traps the electron costs 0.86 eV, so that its light would peak at 0.71 eV."]}, "run_times": {"this_property": ["Our DFT code, r²SCAN single point (12 atoms, 56 k-points): 8 s on 4 vCPUs (Intel Xeon 6975P-C).", "Our DFT code, HSE06 single point with band energies (12 atoms, 108 k-points, bands at 5 k-points): 65 s on 16 vCPUs (AMD EPYC).", "Our DFT code, r²SCAN single point with band energies (12 atoms, 135 k-points, bands at 4 k-points): 7 s on 4 vCPUs (Intel Xeon).", "Our DFT code, r²SCAN DFPT Γ-point phonons, permittivity and Born charges with their ground state (12 atoms, 96 k-points, further k-points of its own for the field's response): 5.8 min on 4 vCPUs (Intel Xeon Platinum 8375C).", "Our DFT code, r²SCAN DFPT Γ-point phonons with their ground state (12 atoms, 432 k-points): 5 s on one H100 GPU.", "pydefect, finite-size charge corrections, 15 runs: 2 to 3 s each on 4 vCPUs (AMD EPYC), summing to 34 s.", "Our DFT code, r²SCAN single point, 3 runs (72 atoms, 1 k-point): from 21 s to 54 s (charged cell) on 4 vCPUs (Intel Xeon), summing to 2.1 min.", "Its runs, timed or not, include those on the perfect crystal, and any on an element, but not those behind its hull of competing phases."]}}